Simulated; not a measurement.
{"formula": "ZrSn3F10", "space_group": "Cmcm", "property": "large polarons", "method": {"name": "r²SCAN, by Fröhlich's model and Feynman's solution of it, from the band masses, the Born charges and the vibrations at Γ", "program": "dft", "known_error": "In our tests on six simple semiconductors and halides, the electrons' coupling lay within 20% of the value that follows from measurements in five (listed by Devreese, arXiv:cond-mat/0004497) and was half of it in CuCl (whose measured phonon we took from memory), and holes, edges of d or f bands and compounds of Pb, Bi or Po weren't tested."}, "notes": ["Spin–orbit coupling is left out. Where an edge is made of the levels of Sn, other than s levels, it can change that carrier's mass severalfold, and the other values change with the mass.", "Masses are in electron masses, at the polar phonons' energy from each band edge, and α is the Fröhlich coupling. The model leaves out short-range forces, which can trap a carrier whatever its α.", "Here k is in the reciprocal vectors of the cell that is given.", "The remaining notes are on the crystal's structure and ground state.", "The gap of a halide in r²SCAN is typically 25 to 35% too narrow, by our tests."], "caution": "Some of these results are doubtful; see the notes after them.", "structure": {"cell": {"a": 11.414, "b": 12.506, "c": 5.846}, "sites": [["Zr", "4c", 0, 0.1822, 0.25], ["Sn", "4c", 0, 0.6359, 0.25], ["Sn", "8g", 0.2173, 0.9127, 0.25], ["F", "8e", 0.3292, 0, 0], ["F", "8f", 0, 0.1008, 0.5426], ["F", "8g", 0.1582, 0.0861, 0.25], ["F", "16h", 0.109, 0.2804, 0.0284]], "relaxed_in": "r²SCAN", "starting_structure": "a guess, made by putting other elements into another crystal's structure, and relaxing or resizing it with learned potentials"}, "values": {"electron_frohlich_coupling": null, "electron_polaron_binding_meV": null, "electron_polaron_mass_m_e": null, "hole_frohlich_coupling": null, "hole_polaron_binding_meV": null, "hole_polaron_mass_m_e": null, "mean_longitudinal_polar_phonon_meV": null}, "ground_state": {"method": "r²SCAN", "program": "dft", "energy_above_hull_meV_per_atom": 68, "magnetic_order": "none"}, "notes_on_the_results": {"notes": ["A vibration at Γ is imaginary, at 55i cm⁻¹, so the crystal would distort. That vibration's kinetic energy is 89% F and 11% Sn.", "ε∞ is 3.19. What follows is for the undistorted crystal, and leaves out any vibration that stays imaginary with the long wave's own field. By the others, 1/ε∞ − 1/ε₀, as a mean over directions, is 0.282. The longitudinal polar modes that screen most lie between 16 and 66 meV. One mean stands for them only roughly. Of all this, only ε∞ counts as a value.", "Electrons, at a point near k = (0, 0.33, 0): the conductivity mass is 1.5, and α uses ⟨√m⟩² = 1.6. Summed over the polar modes, α is 6.94, and with a mean phonon of 39 meV the length √(ħ/2mω) is 7.7 Å. The polaron is bound by 315 meV, and its mass is 32. By direction and band, the masses run from about 1.0 to 3.4 or more, so one mass stands for them only roughly. The polaron's binding and mass are unsure, since so strongly coupled a carrier may well trap itself and hop, which a large polaron's model doesn't describe. None of these numbers for the electrons counts as a value, since the crystal would distort.", "Holes, at the zone-boundary point k = (0, 1, 0): the conductivity mass is 7.7, and α uses ⟨√m⟩² = 11. Summed over the polar modes, α is 18.05, and with a mean phonon of 39 meV the length √(ħ/2mω) is 3.0 Å. The polaron is bound by 1460 meV, and its mass is 36000. With the band's anisotropy, the coupling is taken to add to the polaron's mass as α = 22.51 would in a round band. By direction and band, the masses run from about 4.8 to 33 or more, so one mass stands for them only roughly. The polaron's binding and mass are unsure, since so strongly coupled a carrier may well trap itself and hop, which a large polaron's model doesn't describe. None of these numbers for the holes counts as a value, since the crystal would distort."]}, "run_times": {"this_property": ["r²SCAN DFPT Γ-point phonons, permittivity and Born charges with their ground state (28 atoms, 24 k-points, further k-points of its own for the field's response): 99 s on 16 vCPUs (Intel Xeon).", "r²SCAN single point with band energies, 2 runs (28 atoms, 24 k-points): 23 s (bands at 56 k-points) and 35 s (bands at 99 k-points) on 16 vCPUs (Intel Xeon).", "r²SCAN single point with band energies (28 atoms, 24 k-points, bands at 1 k-point): 6 s on 4 vCPUs (AMD EPYC).", "Together these used 42 vCPU-minutes."]}}